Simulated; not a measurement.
{"formula": "K4MnMo4O15", "space_group": "P-3", "property": "magnetic ground state among collinear orders", "method": {"name": "r²SCAN+U (U = 1.7 eV on Mn and 2.7 eV on Mo)", "program": "dft", "known_error": "On oxides and halides with a U in our tests, it told rightly whether a magnet has a net moment or is an antiferromagnet in 158 of 184, missed measured ordered moments by 0.3 μB on average, and gave an order to 10 of 11 that really have none. Its competing phases and elements may have used any of our builds. Put on one zero, their energies agreed within 0.13 meV per atom in nine of ten, but about one magnetic run in fifty ended in another state."}, "notes": ["The moments are spins alone, and a site's is that within a sphere whose radius is about 0.4 of its atom's shortest bond.", "In our tests on oxides of divalent Mn or Ni, the gap in r²SCAN with a U was mostly too narrow, by up to 1.8 eV."], "caution": "Some of these results are doubtful; see the notes after them.", "values": {"magnetic_order": "antiferromagnetic", "kind_of_order_is_decided_in_this_method": true, "net_moment_μB_per_formula_unit": 0.0, "site_moments_μB": {"Mn": [4.19, -4.19]}, "list_of_orders": [{"order": "the ground state's order (spins opposed in all of the Mn–Mn pairs at 6.02 Å and none at 8.17 Å)", "energy_meV_per_magnetic_atom": -0.9}, {"order": "spins opposed in all of the Mn–Mn pairs at 6.02 Å and all at 8.17 Å", "energy_meV_per_magnetic_atom": -0.9}, {"order": "spins opposed in 2/3 of the Mn–Mn pairs at 6.02 Å and none at 8.17 Å", "energy_meV_per_magnetic_atom": -0.6}, {"order": "spins opposed in 2/3 of the Mn–Mn pairs at 6.02 Å and all at 8.17 Å", "energy_meV_per_magnetic_atom": -0.6}, {"order": "parallel spins", "energy_meV_per_magnetic_atom": 0}]}, "structure": {"cell": {"a": 10.374, "c": 8.169}, "sites": [["K", "1a", 0, 0, 0], ["K", "1b", 0, 0, 0.5], ["K", "6g", 0.0889, 0.3917, 0.1384], ["Mn", "2d", "1/3", "2/3", 0.464], ["Mo", "2d", "1/3", "2/3", 0.8599], ["Mo", "6g", 0.0178, 0.3406, 0.6391], ["O", "6g", 0.0085, 0.2172, 0.7916], ["O", "6g", 0.017, 0.2744, 0.4437], ["O", "6g", 0.1409, 0.6361, 0.3388], ["O", "6g", 0.1757, 0.6548, 0.9511], ["O", "6g", 0.1875, 0.519, 0.6622]], "relaxed_in": "r²SCAN+U (U = 1.7 eV on Mn and 2.7 eV on Mo)", "starting_structure": "a calculated one from the Materials Project"}, "ground_state": {"method": "r²SCAN+U", "program": "dft", "energy_above_hull_meV_per_atom": 0}, "notes_on_the_results": {"notes": ["By their coarse meshes of k-points, the list's energies can be several meV off.", "The lowest orders that were compared lie within 1 meV per magnetic atom of each other, so in this method the crystal would order only below about 10 K, if at all, unless other pairs of spins couple more strongly.", "Spins are opposed in all of the Mn–Mn pairs at 6.02 Å and in none at 8.17 Å. The spins form alternating (100) layers, 3.0 to 6.0 Å apart. With its spins parallel, the net moment is 5.00 μB per formula unit, which counts the spin outside the spheres too.", "This is the lowest state found from eight collinear starts. The list's distances and energies, per Mn, are from rougher runs with fewer k-points, on the structure relaxed from parallel spins. With the full k-points, and relaxed only where that promised a gain, this state lies 0.9 meV per Mn below parallel spins. Relaxing this order promised next to no gain, so its structure is the one to which the parallel start relaxed. The list leaves out further states, from −0.3 up."]}}